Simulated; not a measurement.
{"series": "CH3C(CH)CH* → CH3CCH* + CH*, on the clean faces of conductors", "what_changes": "the face", "about": "These values are gathered from the members' own records, and the series may have further members that aren't given here. A pair of members is compared in the methods that have both. The methods disagree on it if two put it in opposite orders, each by more than any stated margin, and it's otherwise too close to tell if one is within that margin. Signs are counted likewise. A percentage is null where the mean size is within the margin. Agreement between methods doesn't show that they're right.", "quantities": [{"quantity": "the reaction's energy, in eV", "methods_and_checks": ["Plane-wave PAW DFT. rev-vdW-DF2 made the structures and vibrations, from starts that learned potentials proposed, and r²SCAN+rVV10, optB88-vdW and RPBE are single points on those structures. optB88-vdW is close kin to rev-vdW-DF2, so their agreement shows little, and RPBE has no dispersion, so it binds large fragments too weakly. A star marks what is adsorbed. Each fragment is alone in its cell on a clean face, where a film that grows is crowded and rough. Energies are electronic, with no zero-point energy unless they say so. Against 9 binding energies of H, O and small molecules on Ru, Rh and Ir, derived from measurements, the mean absolute error was 0.33 eV (29% of the mean size) in rev-vdW-DF2, 0.49 (43%) in r²SCAN+rVV10, 0.33 (29%) in optB88-vdW and 0.29 (25%) in RPBE. In rev-vdW-DF2, all of them were too strong. RPBE's error is mostly that of NH₃ and two alkanes, which it binds too weakly or not at all. In rev-vdW-DF2, 7 differences between them of over 0.2 eV (0.61 on average) were 25% off, and 100% had the right sign. So rev-vdW-DF2 missed our pass mark (0.2 eV and 25%, with differences under 50% off and 85% right in sign). Trends between faces are barely tested. No measured case had a halogen, a precursor or a large ligand, or was on Mo or a compound."], "members": [{"member": "IrAl(110)", "rev-vdW-DF2": 0.08, "r²SCAN+rVV10": -0.11, "optB88-vdW": 0.21, "RPBE": 0.28}, {"member": "Mo(110)", "rev-vdW-DF2": -1.12, "r²SCAN+rVV10": -1.28, "optB88-vdW": -1.09, "RPBE": -1.12}, {"member": "Mo(321)", "rev-vdW-DF2": -0.48, "r²SCAN+rVV10": -0.56, "optB88-vdW": -0.45, "RPBE": -0.39}, {"member": "Mo₃Si(110)", "rev-vdW-DF2": 0.7, "r²SCAN+rVV10": 0.81, "optB88-vdW": 0.75, "RPBE": 0.82}, {"member": "NiAl(110)", "rev-vdW-DF2": 0.14, "r²SCAN+rVV10": 0.09, "optB88-vdW": 0.16, "RPBE": 0.08}, {"member": "RhAl(110)", "rev-vdW-DF2": 0.14, "r²SCAN+rVV10": 0.03, "optB88-vdW": 0.12, "RPBE": 0.22}, {"member": "W(110)", "rev-vdW-DF2": -1.55, "r²SCAN+rVV10": -1.85, "optB88-vdW": -1.49, "RPBE": -1.59}], "agreement": {"margin": 0.05, "all methods but RPBE": {"on_each_member's_sign": {"agree": 5, "disagree": 1, "too_close_to_tell": 1}, "on_each_pair's_order": {"agree": 18, "disagree": 1, "too_close_to_tell": 2}}, "all methods": {"on_each_member's_sign": {"agree": 5, "disagree": 1, "too_close_to_tell": 1}, "on_each_pair's_order": {"agree": 18, "disagree": 3}}, "r²SCAN+rVV10 against rev-vdW-DF2": {"on_each_member's_sign": {"agree": 5, "disagree": 1, "too_close_to_tell": 1}, "on_each_pair's_order": {"agree": 20, "disagree": 0, "too_close_to_tell": 1}, "mean_difference": -0.111, "mean_absolute_difference_as_percent_of_the_mean_size": 23.8, "mean_absolute_difference_in_changes_between_members_as_percent_of_their_mean_size": 16.1}, "optB88-vdW against rev-vdW-DF2": {"on_each_member's_sign": {"agree": 7, "disagree": 0}, "on_each_pair's_order": {"agree": 18, "disagree": 1, "too_close_to_tell": 2}, "mean_difference": 0.0429, "mean_absolute_difference_as_percent_of_the_mean_size": 8.1, "mean_absolute_difference_in_changes_between_members_as_percent_of_their_mean_size": 5.6}, "RPBE against rev-vdW-DF2": {"on_each_member's_sign": {"agree": 7, "disagree": 0}, "on_each_pair's_order": {"agree": 18, "disagree": 2, "too_close_to_tell": 1}, "mean_difference": 0.0557, "mean_absolute_difference_as_percent_of_the_mean_size": 14.0, "mean_absolute_difference_in_changes_between_members_as_percent_of_their_mean_size": 12.0}}}, {"quantity": "the barrier, as the rise from the reactants to the highest of them, the top and the products, in eV", "methods_and_checks": ["Plane-wave PAW DFT. rev-vdW-DF2 made the structures and vibrations, from starts that learned potentials proposed, and r²SCAN+rVV10, optB88-vdW and RPBE are single points on those structures. optB88-vdW is close kin to rev-vdW-DF2, so their agreement shows little, and RPBE has no dispersion, so it binds large fragments too weakly. A star marks what is adsorbed. Each fragment is alone in its cell on a clean face, where a film that grows is crowded and rough. Energies are electronic, with no zero-point energy unless they say so. Against 15 barriers of small molecules on Ru, Rh, Ir and NiAl, derived from measurements (three are those of functionals that match molecular beams, one of them RPBE), the mean absolute error was 0.41 eV (46% of the mean size) in rev-vdW-DF2, 0.50 (55%) in r²SCAN+rVV10, 0.35 (39%) in optB88-vdW and 0.16 (18%) in RPBE. On average rev-vdW-DF2 put the 7 from the gas 0.56 eV (77%) too low, the 5 splittings on the surface 0.29 eV (31%) too low and the 3 recombinations 0.28 eV (22%) too high. In rev-vdW-DF2, 29 differences between them of over 0.2 eV (0.87 on average) were 58% off, and 86% had the right sign. So rev-vdW-DF2 missed our pass mark (0.2 eV and 25%, with differences under 50% off and 85% right in sign). RPBE met it. Trends between faces are barely tested. No measured case had a halogen, a precursor or a large ligand, or was on Mo or a silicide."], "members": [{"member": "IrAl(110)", "rev-vdW-DF2": 1.25, "r²SCAN+rVV10": 1.2, "optB88-vdW": 1.38, "RPBE": 1.53}, {"member": "Mo(110)", "rev-vdW-DF2": 0.27, "r²SCAN+rVV10": 0.24, "optB88-vdW": 0.32, "RPBE": 0.32}, {"member": "Mo(321)", "rev-vdW-DF2": 0.78, "r²SCAN+rVV10": 0.76, "optB88-vdW": 0.82, "RPBE": 0.84}, {"member": "Mo₃Si(110)", "rev-vdW-DF2": 1.07, "r²SCAN+rVV10": 1.17, "optB88-vdW": 1.12, "RPBE": 1.26}, {"member": "NiAl(110)", "rev-vdW-DF2": 1.0, "r²SCAN+rVV10": 0.97, "optB88-vdW": 1.08, "RPBE": 0.98}, {"member": "RhAl(110)", "note": "On a rigid slab the saddle has no imaginary mode, so its lowest one is left out of the rates. ", "rev-vdW-DF2": 1.21, "r²SCAN+rVV10": 1.29, "optB88-vdW": 1.18, "RPBE": 1.33}, {"member": "W(110)", "rev-vdW-DF2": 0.15, "r²SCAN+rVV10": 0.08, "optB88-vdW": 0.22, "RPBE": 0.21}], "agreement": {"margin": 0.05, "all methods but RPBE": {"on_each_member's_sign": {"agree": 7, "disagree": 0}, "on_each_pair's_order": {"agree": 18, "disagree": 1, "too_close_to_tell": 2}}, "all methods": {"on_each_member's_sign": {"agree": 7, "disagree": 0}, "on_each_pair's_order": {"agree": 18, "disagree": 1, "too_close_to_tell": 2}}, "r²SCAN+rVV10 against rev-vdW-DF2": {"on_each_member's_sign": {"agree": 7, "disagree": 0}, "on_each_pair's_order": {"agree": 19, "disagree": 0, "too_close_to_tell": 2}, "mean_difference": -0.00286, "mean_absolute_difference_as_percent_of_the_mean_size": 6.6, "mean_absolute_difference_in_changes_between_members_as_percent_of_their_mean_size": 14.3}, "optB88-vdW against rev-vdW-DF2": {"on_each_member's_sign": {"agree": 7, "disagree": 0}, "on_each_pair's_order": {"agree": 19, "disagree": 0, "too_close_to_tell": 2}, "mean_difference": 0.0557, "mean_absolute_difference_as_percent_of_the_mean_size": 7.9, "mean_absolute_difference_in_changes_between_members_as_percent_of_their_mean_size": 10.6}, "RPBE against rev-vdW-DF2": {"on_each_member's_sign": {"agree": 7, "disagree": 0}, "on_each_pair's_order": {"agree": 20, "disagree": 0, "too_close_to_tell": 1}, "mean_difference": 0.106, "mean_absolute_difference_as_percent_of_the_mean_size": 13.6, "mean_absolute_difference_in_changes_between_members_as_percent_of_their_mean_size": 22.7}}}]}